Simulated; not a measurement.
{"formula": "SrCu2S2", "space_group": "Pnma", "property": "phonon spectrum", "method": {"name": "harmonic phonons by finite displacements in r²SCAN", "program": "Our DFT code for the forces and phonopy 4.13 for the interpolation, with our own scripts for the force constants and sums", "known_error": "In our tests of r²SCAN on insulators without moments, the highest optical frequency at Γ, without any longitudinal shift, was typically 1.3% from the measured one (91 crystals) and the entropy at 298 K 1.2% (62), with nine in ten within about 6 and 4%, but one soft polar mode was 30% too low."}, "notes": ["The force constants are from frozen waves at 8 distinct wavevectors, on a superlattice that is at least 7 Å across.", "The LO–TO splitting is from Born charges and ε∞ found by perturbation theory in our DFT code with r²SCAN.", "On a superlattice under 10 Å across the displacements may be off by 5% or more, since it has few of the long waves on which they rest.", "The sums over the modes are given whether or not the crystal survives to each temperature, and leave out anharmonicity and thermal expansion.", "An instability between the calculated wavevectors could be missed, as could a weak one to a uniform strain.", "The Debye temperature is that of a Debye spectrum with the same mean frequency, and can lie far from the usual one, which rests on the sound waves.", "The dispersion's lines are in the reciprocal axes of the conventional cell, and run from Γ up to the wave that doubles the primitive cell. A point with * is interpolated, which is least sure for the lowest branches, and can make a real mode imaginary. At ζ = 0 the longitudinal modes have their shift for that direction. On a superlattice under 10 Å across, a low mode with * can be off by half or more, as one was in our test of HfVGe.", "Wavevectors q are in the reciprocal axes of the conventional cell.", "The remaining notes are on the crystal's structure and ground state.", "r²SCAN puts Cu's and Ag's filled d levels too high, so such a compound's gap is typically 0.6 to 1.1 eV too narrow, and can close."], "values": {"has_imaginary_modes": false, "highest_frequency_cm-1": 323, "optical_frequencies_at_gamma_cm-1": [50, 55, 62, 64, 71, 72, 73, 74, 78, 79, 83, 84, 88, 89, 93, 99, 100, 100, 105, 107, 112, 114, 115, 116, 120, 126, 126, 132, 140, 144, 150, 157, 158, 164, 167, 174, 182, 187, 196, 204, 208, 210, 223, 244, 246, 248, 259, 259, 264, 264, 266, 284, 286, 289, 305, 314, 323], "frequencies_at_zone_boundary_cm-1": {"q = (0, 0, 1/2)": [36, 36, 43, 43, 58, 58, 67, 67, 72, 72, 76, 76, 81, 81, 89, 89, 95, 95, 98, 98, 103, 103, 106, 106, 112, 112, 116, 116, 130, 130, 138, 138, 143, 143, 151, 151, 165, 165, 177, 177, 193, 193, 206, 206, 246, 246, 248, 248, 253, 253, 264, 264, 267, 267, 277, 277, 303, 303, 319, 319], "q = (1/2, 0, 0)": [41, 41, 46, 46, 58, 58, 66, 66, 67, 67, 74, 74, 83, 83, 91, 91, 93, 93, 94, 94, 104, 104, 105, 105, 114, 114, 116, 116, 132, 132, 134, 134, 145, 145, 158, 158, 166, 166, 184, 184, 205, 205, 206, 206, 223, 223, 246, 246, 251, 251, 260, 260, 264, 264, 287, 287, 300, 300, 319, 319], "q = (1/2, 0, 1/2)": [45, 45, 49, 49, 57, 57, 60, 60, 62, 62, 85, 85, 88, 88, 95, 95, 97, 97, 100, 100, 101, 101, 109, 109, 113, 113, 115, 115, 119, 119, 135, 135, 146, 146, 150, 150, 166, 166, 190, 190, 190, 190, 205, 205, 238, 238, 246, 246, 253, 253, 264, 264, 269, 269, 270, 270, 309, 309, 317, 317], "q = (1/2, 1/2, 0)": [65, 65, 65, 65, 76, 76, 76, 76, 87, 87, 87, 87, 93, 93, 93, 93, 103, 103, 103, 103, 115, 115, 115, 115, 121, 121, 121, 121, 146, 146, 146, 146, 151, 151, 151, 151, 187, 187, 187, 187, 233, 233, 233, 233, 256, 256, 256, 256, 280, 280, 280, 280, 287, 287, 287, 287, 311, 311, 311, 311], "q = (0, 1/2, 1/2)": [66, 66, 72, 72, 72, 72, 80, 80, 87, 87, 89, 89, 90, 90, 94, 94, 98, 98, 101, 101, 112, 112, 117, 117, 122, 122, 123, 123, 137, 137, 148, 148, 154, 154, 157, 157, 187, 187, 190, 190, 226, 226, 241, 241, 246, 246, 268, 268, 274, 274, 275, 275, 290, 290, 291, 291, 310, 310, 311, 311], "q = (0, 1/2, 0)": [66, 66, 73, 73, 74, 74, 79, 79, 87, 87, 89, 89, 94, 94, 94, 94, 96, 96, 98, 98, 111, 111, 118, 118, 121, 121, 123, 123, 139, 139, 151, 151, 151, 151, 153, 153, 187, 187, 191, 191, 231, 231, 240, 240, 245, 245, 262, 262, 273, 273, 274, 274, 292, 292, 294, 294, 309, 309, 311, 311], "q = (1/2, 1/2, 1/2)": [68, 68, 68, 68, 71, 71, 71, 71, 89, 89, 89, 89, 94, 94, 94, 94, 103, 103, 103, 103, 115, 115, 115, 115, 120, 120, 120, 120, 145, 145, 145, 145, 153, 153, 153, 153, 188, 188, 188, 188, 228, 228, 228, 228, 262, 262, 262, 262, 281, 281, 281, 281, 284, 284, 284, 284, 311, 311, 311, 311]}, "dispersion_cm-1": {"(ζ, 0, 0)": {"ζ = 0": [0, 0, 0, 50, 55, 62, 64, 71, 72, 73, 74, 78, 79, 83, 84, 88, 89, 93, 99, 100, 100, 105, 107, 113, 114, 115, 116, 126, 127, 129, 132, 140, 144, 150, 157, 158, 164, 167, 182, 187, 196, 204, 208, 210, 216, 229, 244, 246, 248, 259, 264, 264, 266, 267, 284, 287, 289, 305, 314, 323], "ζ = 1/4*": [23, 24, 41, 49, 55, 62, 63, 65, 70, 71, 72, 73, 80, 87, 88, 90, 90, 96, 98, 99, 100, 102, 106, 113, 114, 115, 116, 119, 127, 132, 134, 137, 145, 148, 157, 158, 165, 167, 181, 191, 194, 204, 207, 214, 214, 228, 245, 246, 248, 257, 262, 263, 264, 264, 285, 288, 293, 304, 315, 322], "ζ = 1/2": [41, 41, 46, 46, 58, 58, 66, 66, 67, 67, 74, 74, 83, 83, 91, 91, 93, 93, 94, 94, 104, 104, 105, 105, 114, 114, 116, 116, 132, 132, 134, 134, 145, 145, 158, 158, 166, 166, 184, 184, 205, 205, 206, 206, 223, 223, 246, 246, 251, 251, 260, 260, 264, 264, 287, 287, 300, 300, 319, 319]}, "(0, ζ, 0)": {"ζ = 0": [0, 0, 0, 50, 55, 62, 64, 71, 72, 73, 74, 78, 79, 83, 84, 88, 89, 93, 99, 100, 100, 105, 110, 112, 114, 115, 116, 120, 126, 127, 132, 140, 144, 150, 157, 157, 167, 174, 182, 187, 196, 204, 206, 208, 210, 223, 244, 248, 259, 259, 264, 264, 266, 268, 284, 286, 289, 305, 314, 323], "ζ = 1/4*": [50, 50, 61, 69, 69, 78, 79, 79, 80, 82, 82, 86, 87, 88, 90, 91, 92, 100, 104, 105, 108, 110, 114, 116, 120, 122, 123, 125, 127, 129, 138, 139, 143, 150, 150, 153, 182, 184, 190, 194, 210, 218, 220, 225, 231, 237, 253, 254, 257, 260, 266, 277, 281, 285, 287, 291, 296, 301, 308, 317], "ζ = 1/2": [66, 66, 73, 73, 74, 74, 79, 79, 87, 87, 89, 89, 94, 94, 94, 94, 96, 96, 98, 98, 111, 111, 118, 118, 121, 121, 123, 123, 139, 139, 151, 151, 151, 151, 153, 153, 187, 187, 191, 191, 231, 231, 240, 240, 245, 245, 262, 262, 273, 273, 274, 274, 292, 292, 294, 294, 309, 309, 311, 311]}, "(0, 0, ζ)": {"ζ = 0": [0, 0, 0, 50, 55, 62, 64, 71, 72, 74, 75, 78, 79, 83, 84, 88, 89, 93, 99, 100, 100, 105, 107, 112, 114, 115, 116, 120, 127, 127, 132, 140, 146, 150, 157, 157, 164, 167, 174, 182, 187, 196, 204, 208, 223, 244, 246, 248, 259, 259, 264, 264, 266, 273, 284, 286, 289, 305, 314, 323], "ζ = 1/4*": [19, 23, 43, 47, 56, 61, 61, 64, 70, 71, 76, 77, 83, 83, 87, 90, 91, 92, 98, 100, 101, 103, 105, 112, 114, 115, 116, 116, 127, 131, 132, 139, 144, 150, 150, 156, 165, 167, 174, 183, 186, 196, 204, 207, 231, 245, 246, 249, 255, 263, 264, 264, 264, 273, 274, 282, 297, 306, 315, 322], "ζ = 1/2": [36, 36, 43, 43, 58, 58, 67, 67, 72, 72, 76, 76, 81, 81, 89, 89, 95, 95, 98, 98, 103, 103, 106, 106, 112, 112, 116, 116, 130, 130, 138, 138, 143, 143, 151, 151, 165, 165, 177, 177, 193, 193, 206, 206, 246, 246, 248, 248, 253, 253, 264, 264, 267, 267, 277, 277, 303, 303, 319, 319]}}, "density_of_states": {"bin_width_cm-1": 20, "percent_of_modes": [0, 1, 3, 11, 14, 13, 9, 8, 1, 7, 2, 4, 7, 7, 5, 6, 0]}, "mean_frequency_cm-1": 161, "mean_frequency_by_element_cm-1": {"Sr": 116, "Cu": 110, "S": 236}, "debye_temperature_of_the_mean_frequency_K": 310, "widest_gap_cm-1": 0, "zero_point_energy_meV_per_atom": 30.0, "vibrational_free_energy_meV_per_atom": {"50 K": 29, "100 K": 25, "200 K": 4, "298 K": -27, "600 K": -167, "1000 K": -412}, "vibrational_entropy_J_per_K_mol_atoms": {"50 K": 4.2, "100 K": 12.8, "200 K": 26.2, "298 K": 35.3, "600 K": 52.2, "1000 K": 64.8}, "isochoric_heat_capacity_J_per_K_mol_atoms": {"50 K": 8.4, "100 K": 16.3, "200 K": 21.9, "298 K": 23.5, "600 K": 24.6, "1000 K": 24.8}, "isochoric_specific_heat_at_298_K_J_per_g_K": 0.421, "mean_on_site_force_constant_N_per_m": {"Sr": 77, "Cu": 55, "S": 113}, "rms_displacement_along_one_axis_at_298_K_Å": {"Sr": 0.096, "Cu": 0.123, "S": 0.09}, "rms_displacement_along_one_axis_at_0_K_Å": {"Sr": 0.043, "Cu": 0.053, "S": 0.051}, "rms_displacement_by_axis_at_298_K_Å": {"Sr": {"a": 0.107, "b": 0.092, "c": 0.088}, "Cu": {"a": 0.117, "b": 0.124, "c": 0.127}, "S": {"a": 0.095, "b": 0.091, "c": 0.085}}}, "structure": {"cell": {"a": 9.212, "b": 3.893, "c": 10.034}, "sites": [["Sr", "4c", 0.249, 0.25, 0.1843], ["Cu", "4c", 0.0536, 0.25, 0.9005], ["Cu", "4c", 0.0757, 0.25, 0.4557], ["S", "4c", 0.3298, 0.25, 0.4692], ["S", "4c", 0.4812, 0.25, 0.8228]], "relaxed_in": "r²SCAN", "starting_structure": "a calculated one from the Open Quantum Materials Database"}, "ground_state": {"method": "r²SCAN", "program": "our DFT code", "energy_above_hull_meV_per_atom": 12, "magnetic_order": "none"}, "notes_on_the_results": {"notes": ["The optical frequencies at Γ are without the shift of the longitudinal modes, which takes none above the highest.", "The zone's boundary is listed only where a wave doubles the cell. The softest mode there has 58% of its kinetic energy on Cu, 25% on Sr and 18% on S, and moves the atoms mostly along b. Cu moves furthest.", "The spectrum has no gap wider than 6 cm⁻¹.", "The remaining notes are on the crystal's structure and ground state.", "An estimate puts this formula's other structure higher. It rests on a stored DFT result in VASP's r²SCAN+rVV10, shifted by a fit to the scale of our DFT code's r²SCAN. Only the shift depends on a structure that a learned potential relaxed."]}, "run_times": {"this_property": ["Our DFT code, r²SCAN single point (20 atoms, 64 k-points): 33 s on 4 vCPUs (AMD EPYC).", "Our DFT code, r²SCAN single point, 82 runs: from 14 s (20 atoms, 64 k-points) to 55 s (40 atoms, 32 k-points) on 16 vCPUs (AMD EPYC), summing to 48 min.", "Our DFT code, r²SCAN DFPT permittivity and Born charges with their ground state (20 atoms, 72 k-points, further k-points of its own for the field's response): 85 s on 16 vCPUs (AMD EPYC).", "phonopy, phonon spectrum and thermal properties from given force constants (20 atoms): 4 s on 4 vCPUs (AMD EPYC).", "phonopy, phonon density of states from given force constants (20 atoms): 2 s on 4 vCPUs (AMD EPYC).", "phonopy, phonon dispersion from given force constants (20 atoms): 2 s on 4 vCPUs (AMD EPYC).", "Together these used 13 vCPU-hours."]}}